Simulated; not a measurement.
{"material": "amorphous Y₀.₈Si₀.₂O₁.₆ on 4H-SiC", "family": "amorphous insulators on GaN and silicon carbide", "design": {"channel": "4H-SiC", "host": "Y", "guest": "Si", "share": 0.2, "nitrogen": 0}, "what": "one periodic stack of amorphous Y₀.₈Si₀.₂O₁.₆ and 4H-SiC(0001), with two interfaces", "formula": "Y28C120H24O68Si127", "method": "Quenched from the melt with the learned potential PET-MAD, and partly relaxed in r²SCAN with the channel's inner planes held. The barriers use this stack's line-up, HSE06 edges for the channel, and dielectric-dependent PBE0 edges for the vibrating glass. The channel is two mirrored halves, whose backs are capped with hydrogen and face each other across a gap.", "check_against_measurements": {"summary": "Barriers for holes were compared with 18 photoemission values from three groups, mostly of simple oxides on GaN. A change of insulator within one group's values was 0.63 eV off, against 1.03 eV for predicting no change, but among the metal oxides alone it was hardly better than predicting no change. Barriers for electrons failed the same check (1.6 eV off, no better than no change), and oxynitrides, the interface's own dipole and the other properties are unchecked.", "properties": {"barrier for holes": {"bar": "missed, with an error in a change of 0.63 eV, where 0.5 was allowed and predicting no change gives 1.03", "least_change_taken_as_resolved": "0.65 eV"}}, "failed": {"barrier for electrons": "an error in a change of 1.63 eV, against a bar of 0.50 and 1.60 for predicting no change"}}, "known_limit": "Against 12 measured cases on GaN and SiC, ten of this method's conduction edges were within about 0.8 eV, as often high as low. MgO's was about 3 eV too low, and that of an oxide of Al and Ti 1.5 eV too high. So a change in the barrier for electrons between insulators was no better than predicting none.", "caveats": ["By our own rule, a cell is partly crystallised if its cations' strongest Bragg peak is over half a perfect crystal's. Glassy ones have 0.15 to 0.4 of it, and some lie between.", "The hybrid's gaps of these glasses can miss those of real films by about 2 eV either way. Silica's is 9.9 eV against a measured 8.9 (Afanas'ev and Stesmans, 2000), and MgO's barriers on GaN are 2.3 eV for holes and 0.1 for electrons, against a measured 1.2 and 2.8 (Supardan and colleagues, 2019)."], "quench_ps": 14.1, "partly_crystallised": false, "strongest_bragg_peak_of_the_cations": 0.278, "barriers_ev": {"electrons": 0.465, "holes": 2.669}, "r2scan_gap_at_one_k_point_ev": 2.671, "largest_force_left_ev_angstrom": 0.108, "structure_from_learned_potential": {"lattice_angstrom": [[9.228, 5.328, 0.0], [-9.228, 5.328, 0.0], [0.0, 0.0, 44.942]], "sites_fractional": [["Si", 0.0001, 0.5021, 0.6093], ["Si", 0.1648, 0.8351, 0.6095], ["Si", 0.0003, 0.9966, 0.6104], ["Si", 0.1715, 0.3355, 0.6106], ["Si", 0.3385, 0.6716, 0.6107], ["Si", 0.3353, 0.1708, 0.6121], ["Si", 0.5043, 0.5052, 0.6093], ["Si", 0.6636, 0.8329, 0.6115], ["Si", 0.5055, 0.006, 0.6082], ["Si", 0.6689, 0.3364, 0.6082], ["Si", 0.8333, 0.6673, 0.6104], ["Si", 0.8354, 0.1725, 0.6098], ["C", 0.1689, 0.6683, 0.5972], ["C", 0.334, 0.003, 0.5964], ["C", 0.1673, 0.1664, 0.5967], ["C", 0.335, 0.5034, 0.5961], ["C", 0.5019, 0.8358, 0.5955], ["C", 0.5008, 0.3348, 0.5962], ["C", 0.6695, 0.6718, 0.5959], ["C", 0.8328, 0.0018, 0.5982], ["C", 0.6715, 0.1713, 0.5945], ["C", 0.8351, 0.5027, 0.595], ["C", 0.9994, 0.8331, 0.5952], ["C", 0.0035, 0.3359, 0.5962], ["Si", 0.1671, 0.6668, 0.5542], ["Si", 0.333, 0.0009, 0.5542], ["Si", 0.1671, 0.1664, 0.5544], ["Si", 0.3334, 0.5007, 0.5541], ["Si", 0.5003, 0.8331, 0.5538], ["Si", 0.4996, 0.3331, 0.554], ["Si", 0.6673, 0.668, 0.554], ["Si", 0.8328, 0.0001, 0.5545], ["Si", 0.6678, 0.1675, 0.5531], ["Si", 0.8336, 0.5007, 0.5535], ["Si", 0.9998, 0.8334, 0.5537], ["Si", 0.0005, 0.3336, 0.5539], ["C", 0.1667, 0.5, 0.5399], ["C", 0.3333, 0.8333, 0.5399], ["C", 0.1667, 1.0, 0.5399], ["C", 0.3333, 0.3333, 0.5399], ["C", 0.5, 0.6667, 0.5399], ["C", 0.5, 0.1667, 0.5399], ["C", 0.6667, 0.5, 0.5399], ["C", 0.8333, 0.8333, 0.5399], ["C", 0.6667, 1.0, 0.5399], ["C", 0.8333, 0.3333, 0.5399], ["C", 0.0, 0.6667, 0.5399], ["C", 0.0, 0.1667, 0.5399], ["Si", 0.1667, 0.5, 0.4977], ["Si", 0.3333, 0.8333, 0.4977], ["Si", 0.1667, 1.0, 0.4977], ["Si", 0.3333, 0.3333, 0.4977], ["Si", 0.5, 0.6667, 0.4977], ["Si", 0.5, 0.1667, 0.4977], ["Si", 0.6667, 0.5, 0.4977], ["Si", 0.8333, 0.8333, 0.4977], ["Si", 0.6667, 1.0, 0.4977], ["Si", 0.8333, 0.3333, 0.4977], ["Si", 0.0, 0.6667, 0.4977], ["Si", 0.0, 0.1667, 0.4977], ["C", 0.1667, 0.6667, 0.4837], ["C", 0.3333, 0.0, 0.4837], ["C", 0.1667, 0.1667, 0.4837], ["C", 0.3333, 0.5, 0.4837], ["C", 0.5, 0.8333, 0.4837], ["C", 0.5, 0.3333, 0.4837], ["C", 0.6667, 0.6667, 0.4837], ["C", 0.8333, 0.0, 0.4837], ["C", 0.6667, 0.1667, 0.4837], ["C", 0.8333, 0.5, 0.4837], ["C", 0.0, 0.8333, 0.4837], ["C", 0.0, 0.3333, 0.4837], ["Si", 0.1667, 0.6667, 0.4417], ["Si", 0.3333, 0.0, 0.4417], ["Si", 0.1667, 0.1667, 0.4417], ["Si", 0.3333, 0.5, 0.4417], ["Si", 0.5, 0.8333, 0.4417], ["Si", 0.5, 0.3333, 0.4417], ["Si", 0.6667, 0.6667, 0.4417], ["Si", 0.8333, 0.0, 0.4417], ["Si", 0.6667, 0.1667, 0.4417], ["Si", 0.8333, 0.5, 0.4417], ["Si", 0.0, 0.8333, 0.4417], ["Si", 0.0, 0.3333, 0.4417], ["C", 1.0, 0.5, 0.4278], ["C", 0.1667, 0.8333, 0.4278], ["C", 0.0, 0.0, 0.4278], ["C", 0.1667, 0.3333, 0.4278], ["C", 0.3333, 0.6667, 0.4278], ["C", 0.3333, 0.1667, 0.4278], ["C", 0.5, 0.5, 0.4278], ["C", 0.6667, 0.8333, 0.4278], ["C", 0.5, 1.0, 0.4278], ["C", 0.6667, 0.3333, 0.4278], ["C", 0.8333, 0.6667, 0.4278], ["C", 0.8333, 0.1667, 0.4278], ["Si", 1.0, 0.5, 0.3857], ["Si", 0.1667, 0.8333, 0.3857], ["Si", 0.0, 0.0, 0.3857], ["Si", 0.1667, 0.3333, 0.3857], ["Si", 0.3333, 0.6667, 0.3857], ["Si", 0.3333, 0.1667, 0.3857], ["Si", 0.5, 0.5, 0.3857], ["Si", 0.6667, 0.8333, 0.3857], ["Si", 0.5, 1.0, 0.3857], ["Si", 0.6667, 0.3333, 0.3857], ["Si", 0.8333, 0.6667, 0.3857], ["Si", 0.8333, 0.1667, 0.3857], ["C", 0.1667, 0.6667, 0.3716], ["C", 0.3333, 0.0, 0.3716], ["C", 0.1667, 0.1667, 0.3716], ["C", 0.3333, 0.5, 0.3716], ["C", 0.5, 0.8333, 0.3716], ["C", 0.5, 0.3333, 0.3716], ["C", 0.6667, 0.6667, 0.3716], ["C", 0.8333, 0.0, 0.3716], ["C", 0.6667, 0.1667, 0.3716], ["C", 0.8333, 0.5, 0.3716], ["C", 0.0, 0.8333, 0.3716], ["C", 0.0, 0.3333, 0.3716], ["H", 0.1667, 0.6667, 0.3478], ["H", 0.3333, 0.0, 0.3478], ["H", 0.1667, 0.1667, 0.3478], ["H", 0.3333, 0.5, 0.3478], ["H", 0.5, 0.8333, 0.3478], ["H", 0.5, 0.3333, 0.3478], ["H", 0.6667, 0.6667, 0.3478], ["H", 0.8333, 0.0, 0.3478], ["H", 0.6667, 0.1667, 0.3478], ["H", 0.8333, 0.5, 0.3478], ["H", 0.0, 0.8333, 0.3478], ["H", 0.0, 0.3333, 0.3478], ["Si", 0.0039, 0.5026, 0.9992], ["Si", 0.1623, 0.8336, 0.0003], ["Si", 0.0041, 0.0041, 0.9993], ["Si", 0.1701, 0.3357, 0.0001], ["Si", 0.3333, 0.6685, 0.9988], ["Si", 0.3352, 0.169, 0.0003], ["Si", 0.5013, 0.5003, 0.0029], ["Si", 0.6645, 0.8314, 0.9984], ["Si", 0.4978, 0.9984, 0.9979], ["Si", 0.6683, 0.3355, 0.0012], ["Si", 0.8322, 0.6663, 0.0], ["Si", 0.8401, 0.1728, 0.9982], ["C", 0.1682, 0.6691, 0.0136], ["C", 0.3334, 0.001, 0.013], ["C", 0.1697, 0.1684, 0.0141], ["C", 0.3355, 0.5036, 0.014], ["C", 0.5001, 0.8346, 0.0132], ["C", 0.5015, 0.3334, 0.0152], ["C", 0.6667, 0.668, 0.0142], ["C", 0.8337, 0.0016, 0.0121], ["C", 0.6678, 0.1668, 0.012], ["C", 0.8349, 0.5004, 0.0139], ["C", 0.9978, 0.8347, 0.0142], ["C", 0.0026, 0.3356, 0.0139], ["Si", 0.1671, 0.667, 0.0557], ["Si", 0.3334, 0.0, 0.0556], ["Si", 0.167, 0.1666, 0.056], ["Si", 0.3335, 0.5011, 0.0561], ["Si", 0.4999, 0.8336, 0.0555], ["Si", 0.5002, 0.3331, 0.0568], ["Si", 0.6669, 0.6676, 0.0562], ["Si", 0.8333, 0.0003, 0.0551], ["Si", 0.667, 0.1663, 0.0554], ["Si", 0.8338, 0.5, 0.056], ["Si", 0.9995, 0.8337, 0.056], ["Si", 0.0001, 0.3334, 0.0558], ["C", 0.1667, 0.5, 0.0699], ["C", 0.3333, 0.8333, 0.0699], ["C", 0.1667, 1.0, 0.0699], ["C", 0.3333, 0.3333, 0.0699], ["C", 0.5, 0.6667, 0.0699], ["C", 0.5, 0.1667, 0.0699], ["C", 0.6667, 0.5, 0.0699], ["C", 0.8333, 0.8333, 0.0699], ["C", 0.6667, 1.0, 0.0699], ["C", 0.8333, 0.3333, 0.0699], ["C", 0.0, 0.6667, 0.0699], ["C", 0.0, 0.1667, 0.0699], ["Si", 0.1667, 0.5, 0.112], ["Si", 0.3333, 0.8333, 0.112], ["Si", 0.1667, 1.0, 0.112], ["Si", 0.3333, 0.3333, 0.112], ["Si", 0.5, 0.6667, 0.112], ["Si", 0.5, 0.1667, 0.112], ["Si", 0.6667, 0.5, 0.112], ["Si", 0.8333, 0.8333, 0.112], ["Si", 0.6667, 1.0, 0.112], ["Si", 0.8333, 0.3333, 0.112], ["Si", 0.0, 0.6667, 0.112], ["Si", 0.0, 0.1667, 0.112], ["C", 0.1667, 0.6667, 0.1261], ["C", 0.3333, 0.0, 0.1261], ["C", 0.1667, 0.1667, 0.1261], ["C", 0.3333, 0.5, 0.1261], ["C", 0.5, 0.8333, 0.1261], ["C", 0.5, 0.3333, 0.1261], ["C", 0.6667, 0.6667, 0.1261], ["C", 0.8333, 0.0, 0.1261], ["C", 0.6667, 0.1667, 0.1261], ["C", 0.8333, 0.5, 0.1261], ["C", 0.0, 0.8333, 0.1261], ["C", 0.0, 0.3333, 0.1261], ["Si", 0.1667, 0.6667, 0.1681], ["Si", 0.3333, 0.0, 0.1681], ["Si", 0.1667, 0.1667, 0.1681], ["Si", 0.3333, 0.5, 0.1681], ["Si", 0.5, 0.8333, 0.1681], ["Si", 0.5, 0.3333, 0.1681], ["Si", 0.6667, 0.6667, 0.1681], ["Si", 0.8333, 0.0, 0.1681], ["Si", 0.6667, 0.1667, 0.1681], ["Si", 0.8333, 0.5, 0.1681], ["Si", 0.0, 0.8333, 0.1681], ["Si", 0.0, 0.3333, 0.1681], ["C", 1.0, 0.5, 0.182], ["C", 0.1667, 0.8333, 0.182], ["C", 0.0, 0.0, 0.182], ["C", 0.1667, 0.3333, 0.182], ["C", 0.3333, 0.6667, 0.182], ["C", 0.3333, 0.1667, 0.182], ["C", 0.5, 0.5, 0.182], ["C", 0.6667, 0.8333, 0.182], ["C", 0.5, 1.0, 0.182], ["C", 0.6667, 0.3333, 0.182], ["C", 0.8333, 0.6667, 0.182], ["C", 0.8333, 0.1667, 0.182], ["Si", 1.0, 0.5, 0.2241], ["Si", 0.1667, 0.8333, 0.2241], ["Si", 0.0, 0.0, 0.2241], ["Si", 0.1667, 0.3333, 0.2241], ["Si", 0.3333, 0.6667, 0.2241], ["Si", 0.3333, 0.1667, 0.2241], ["Si", 0.5, 0.5, 0.2241], ["Si", 0.6667, 0.8333, 0.2241], ["Si", 0.5, 1.0, 0.2241], ["Si", 0.6667, 0.3333, 0.2241], ["Si", 0.8333, 0.6667, 0.2241], ["Si", 0.8333, 0.1667, 0.2241], ["C", 0.1667, 0.6667, 0.2381], ["C", 0.3333, 0.0, 0.2381], ["C", 0.1667, 0.1667, 0.2381], ["C", 0.3333, 0.5, 0.2381], ["C", 0.5, 0.8333, 0.2381], ["C", 0.5, 0.3333, 0.2381], ["C", 0.6667, 0.6667, 0.2381], ["C", 0.8333, 0.0, 0.2381], ["C", 0.6667, 0.1667, 0.2381], ["C", 0.8333, 0.5, 0.2381], ["C", 0.0, 0.8333, 0.2381], ["C", 0.0, 0.3333, 0.2381], ["H", 0.1667, 0.6667, 0.2619], ["H", 0.3333, 0.0, 0.2619], ["H", 0.1667, 0.1667, 0.2619], ["H", 0.3333, 0.5, 0.2619], ["H", 0.5, 0.8333, 0.2619], ["H", 0.5, 0.3333, 0.2619], ["H", 0.6667, 0.6667, 0.2619], ["H", 0.8333, 0.0, 0.2619], ["H", 0.6667, 0.1667, 0.2619], ["H", 0.8333, 0.5, 0.2619], ["H", 0.0, 0.8333, 0.2619], ["H", 0.0, 0.3333, 0.2619], ["Y", 0.9176, 0.981, 0.8665], ["O", 0.837, 0.6655, 0.6461], ["O", 0.2596, 0.4553, 0.8533], ["Y", 0.7873, 0.2335, 0.8586], ["O", 0.5121, 0.3701, 0.915], ["Y", 0.5625, 0.6069, 0.7493], ["O", 0.5038, 0.4814, 0.9654], ["O", 0.1508, 0.8346, 0.9641], ["O", 0.5178, 0.3545, 0.8476], ["O", 0.9931, 0.9817, 0.6468], ["O", 0.6511, 0.3399, 0.9629], ["O", 0.5225, 0.4049, 0.7224], ["Y", 0.6972, 0.5407, 0.8727], ["O", 0.4897, 0.8313, 0.9095], ["Y", 0.348, 0.985, 0.6712], ["O", 0.9633, 0.2595, 0.8273], ["O", 0.3913, 0.1917, 0.7653], ["O", 0.8547, 0.4696, 0.8472], ["O", 0.8823, 0.1159, 0.776], ["O", 0.6537, 0.2779, 0.7467], ["O", 0.7175, 0.8003, 0.7786], ["Y", 0.9833, 0.8021, 0.6789], ["O", 0.6881, 0.3355, 0.6447], ["O", 0.3341, 0.6697, 0.962], ["O", 0.4353, 0.123, 0.7121], ["O", 0.1777, 0.335, 0.9647], ["Y", 0.3078, 0.4952, 0.8028], ["Y", 0.3796, 0.3956, 0.6797], ["Y", 0.8238, 0.5016, 0.7337], ["O", 0.3487, 0.5866, 0.7571], ["Y", 0.6468, 0.9823, 0.7963], ["O", 0.5085, 0.5133, 0.6447], ["Y", 0.0519, 0.1975, 0.9302], ["O", 0.568, 0.9441, 0.7502], ["O", 0.7165, 0.1992, 0.9041], ["Si", 0.2421, 0.7636, 0.8047], ["O", 0.1783, 0.3306, 0.6468], ["Si", 0.4993, 0.7601, 0.6704], ["O", 0.0198, 0.9094, 0.7678], ["Si", 0.5037, 0.3385, 0.95], ["O", 0.1294, 0.1483, 0.8869], ["O", 0.5206, 0.0201, 0.6436], ["Si", 0.4959, 0.2531, 0.7365], ["O", 0.6491, 0.8166, 0.962], ["Y", 0.9207, 0.432, 0.8014], ["O", 0.8691, 0.7584, 0.8541], ["Y", 0.9674, 0.8229, 0.9344], ["Y", 0.849, 0.4038, 0.9298], ["O", 0.2715, 0.4446, 0.9096], ["O", 0.149, 0.2812, 0.7865], ["O", 0.8577, 0.9773, 0.9126], ["O", 0.816, 0.3478, 0.695], ["Si", 0.9992, 0.1652, 0.8038], ["Y", 0.5679, 0.3336, 0.8018], ["O", 0.1981, 0.8248, 0.7086], ["Y", 0.2093, 0.9783, 0.7435], ["O", 0.8433, 0.201, 0.648], ["O", 0.004, 0.5031, 0.9633], ["Si", 0.8325, 0.3479, 0.6597], ["Y", 0.0461, 0.6917, 0.8685], ["O", 0.2649, 0.8304, 0.7711], ["O", 0.0109, 0.3751, 0.8919], ["O", 0.8256, 0.6611, 0.9643], ["O", 0.684, 0.2048, 0.8116], ["O", 0.0181, 0.015, 0.9628], ["O", 0.7007, 0.9725, 0.8494], ["O", 0.2292, 0.6501, 0.8828], ["Y", 0.3429, 0.322, 0.8784], ["O", 0.3398, 0.1758, 0.6491], ["O", 0.0551, 0.9983, 0.7078], ["O", 0.871, 0.1183, 0.7154], ["O", 0.3628, 0.1943, 0.9631], ["O", 0.1328, 0.7999, 0.8236], ["O", 0.141, 0.8485, 0.9035], ["Y", 0.2947, 0.8205, 0.9319], ["O", 0.3578, 0.6886, 0.6477], ["Y", 0.4807, 0.6291, 0.932], ["O", 0.475, 0.6449, 0.6973], ["Y", 0.3542, 0.7632, 0.7322], ["O", 0.4904, 0.9897, 0.9612], ["O", 0.1826, 0.3164, 0.7065], ["Y", 0.6613, 0.1039, 0.7148], ["O", 0.4067, 0.8076, 0.8181], ["O", 0.4996, 0.4892, 0.7904], ["O", 0.7954, 0.5358, 0.7844], ["Si", 0.1833, 0.4787, 0.8838], ["Y", 0.4926, 0.7772, 0.8641], ["O", 0.1578, 0.836, 0.6459], ["Y", 0.019, 0.1536, 0.6769], ["O", 0.8118, 0.7006, 0.7209], ["Y", 0.0548, 0.3075, 0.7427], ["O", 0.6439, 0.8269, 0.6488], ["O", 0.9796, 0.4853, 0.6463], ["O", 0.1561, 0.5855, 0.8056], ["O", 0.9794, 0.4528, 0.7529], ["O", 0.8676, 0.5904, 0.9052], ["Y", 0.6798, 0.0102, 0.9319], ["O", 0.8495, 0.1845, 0.961], ["Y", 0.8964, 0.778, 0.8035], ["Y", 0.867, 0.9244, 0.74], ["O", 0.9897, 0.0259, 0.8196], ["O", 0.5551, 0.6299, 0.8835], ["O", 0.495, 0.8881, 0.6913]]}, "structure_after_r2scan": {"lattice_angstrom": [[9.228, 5.328, 0.0], [-9.228, 5.328, 0.0], [0.0, 0.0, 44.942]], "sites_fractional": [["Si", 0.9984, 0.4995, 0.6094], ["Si", 0.1633, 0.8325, 0.6093], ["Si", 0.9988, 0.9944, 0.6103], ["Si", 0.1699, 0.3333, 0.6106], ["Si", 0.3368, 0.6693, 0.6104], ["Si", 0.3339, 0.1685, 0.6119], ["Si", 0.5028, 0.503, 0.6093], ["Si", 0.6619, 0.8305, 0.6115], ["Si", 0.5045, 0.004, 0.6085], ["Si", 0.6677, 0.3343, 0.6082], ["Si", 0.8316, 0.6646, 0.6102], ["Si", 0.8339, 0.17, 0.6095], ["C", 0.1672, 0.6658, 0.5972], ["C", 0.3331, 0.001, 0.5965], ["C", 0.1659, 0.1646, 0.5968], ["C", 0.3336, 0.5014, 0.5962], ["C", 0.5006, 0.8342, 0.5956], ["C", 0.5, 0.3333, 0.5964], ["C", 0.6679, 0.6695, 0.5959], ["C", 0.8314, 0.9996, 0.5983], ["C", 0.6698, 0.1691, 0.5946], ["C", 0.8338, 0.5005, 0.595], ["C", 0.9982, 0.8313, 0.5952], ["C", 0.0024, 0.334, 0.5962], ["Si", 0.1667, 0.6662, 0.5541], ["Si", 0.3329, 0.0005, 0.5542], ["Si", 0.1668, 0.166, 0.5544], ["Si", 0.3332, 0.5003, 0.5541], ["Si", 0.5002, 0.8329, 0.5538], ["Si", 0.4996, 0.3329, 0.554], ["Si", 0.667, 0.6676, 0.554], ["Si", 0.8325, 0.9996, 0.5545], ["Si", 0.6676, 0.1672, 0.5532], ["Si", 0.8334, 0.5003, 0.5535], ["Si", 0.9996, 0.8331, 0.5537], ["Si", 0.0005, 0.3334, 0.5539], ["C", 0.1667, 0.5, 0.5399], ["C", 0.3333, 0.8333, 0.5399], ["C", 0.1667, 1.0, 0.5399], ["C", 0.3333, 0.3333, 0.5399], ["C", 0.5, 0.6667, 0.5399], ["C", 0.5, 0.1667, 0.5399], ["C", 0.6667, 0.5, 0.5399], ["C", 0.8333, 0.8333, 0.5399], ["C", 0.6667, 1.0, 0.5399], ["C", 0.8333, 0.3333, 0.5399], ["C", 0.0, 0.6667, 0.5399], ["C", 0.0, 0.1667, 0.5399], ["Si", 0.1667, 0.5, 0.4977], ["Si", 0.3333, 0.8333, 0.4977], ["Si", 0.1667, 1.0, 0.4977], ["Si", 0.3333, 0.3333, 0.4977], ["Si", 0.5, 0.6667, 0.4977], ["Si", 0.5, 0.1667, 0.4977], ["Si", 0.6667, 0.5, 0.4977], ["Si", 0.8333, 0.8333, 0.4977], ["Si", 0.6667, 1.0, 0.4977], ["Si", 0.8333, 0.3333, 0.4977], ["Si", 0.0, 0.6667, 0.4977], ["Si", 0.0, 0.1667, 0.4977], ["C", 0.1667, 0.6667, 0.4837], ["C", 0.3333, 0.0, 0.4837], ["C", 0.1667, 0.1667, 0.4837], ["C", 0.3333, 0.5, 0.4837], ["C", 0.5, 0.8333, 0.4837], ["C", 0.5, 0.3333, 0.4837], ["C", 0.6667, 0.6667, 0.4837], ["C", 0.8333, 0.0, 0.4837], ["C", 0.6667, 0.1667, 0.4837], ["C", 0.8333, 0.5, 0.4837], ["C", 0.0, 0.8333, 0.4837], ["C", 0.0, 0.3333, 0.4837], ["Si", 0.1667, 0.6667, 0.4417], ["Si", 0.3333, 0.0, 0.4417], ["Si", 0.1667, 0.1667, 0.4417], ["Si", 0.3333, 0.5, 0.4417], ["Si", 0.5, 0.8333, 0.4417], ["Si", 0.5, 0.3333, 0.4417], ["Si", 0.6667, 0.6667, 0.4417], ["Si", 0.8333, 0.0, 0.4417], ["Si", 0.6667, 0.1667, 0.4417], ["Si", 0.8333, 0.5, 0.4417], ["Si", 0.0, 0.8333, 0.4417], ["Si", 0.0, 0.3333, 0.4417], ["C", 1.0, 0.5, 0.4278], ["C", 0.1667, 0.8333, 0.4278], ["C", 0.0, 0.0, 0.4278], ["C", 0.1667, 0.3333, 0.4278], ["C", 0.3333, 0.6667, 0.4278], ["C", 0.3333, 0.1667, 0.4278], ["C", 0.5, 0.5, 0.4278], ["C", 0.6667, 0.8333, 0.4278], ["C", 0.5, 1.0, 0.4278], ["C", 0.6667, 0.3333, 0.4278], ["C", 0.8333, 0.6667, 0.4278], ["C", 0.8333, 0.1667, 0.4278], ["Si", 1.0, 0.5, 0.3857], ["Si", 0.1667, 0.8333, 0.3857], ["Si", 0.0, 0.0, 0.3857], ["Si", 0.1667, 0.3333, 0.3857], ["Si", 0.3333, 0.6667, 0.3857], ["Si", 0.3333, 0.1667, 0.3857], ["Si", 0.5, 0.5, 0.3857], ["Si", 0.6667, 0.8333, 0.3857], ["Si", 0.5, 1.0, 0.3857], ["Si", 0.6667, 0.3333, 0.3857], ["Si", 0.8333, 0.6667, 0.3857], ["Si", 0.8333, 0.1667, 0.3857], ["C", 0.1667, 0.6667, 0.3716], ["C", 0.3333, 0.0, 0.3716], ["C", 0.1667, 0.1667, 0.3716], ["C", 0.3333, 0.5, 0.3716], ["C", 0.5, 0.8333, 0.3716], ["C", 0.5, 0.3333, 0.3716], ["C", 0.6667, 0.6667, 0.3716], ["C", 0.8333, 0.0, 0.3716], ["C", 0.6667, 0.1667, 0.3716], ["C", 0.8333, 0.5, 0.3716], ["C", 0.0, 0.8333, 0.3716], ["C", 0.0, 0.3333, 0.3716], ["H", 0.1667, 0.6667, 0.3478], ["H", 0.3333, 0.0, 0.3478], ["H", 0.1667, 0.1667, 0.3478], ["H", 0.3333, 0.5, 0.3478], ["H", 0.5, 0.8333, 0.3478], ["H", 0.5, 0.3333, 0.3478], ["H", 0.6667, 0.6667, 0.3478], ["H", 0.8333, 0.0, 0.3478], ["H", 0.6667, 0.1667, 0.3478], ["H", 0.8333, 0.5, 0.3478], ["H", 0.0, 0.8333, 0.3478], ["H", 0.0, 0.3333, 0.3478], ["Si", 0.0014, 0.5003, 0.9992], ["Si", 0.1611, 0.832, 0.0005], ["Si", 0.002, 0.0017, 0.9994], ["Si", 0.1673, 0.3329, 0.0001], ["Si", 0.3312, 0.6659, 0.9991], ["Si", 0.3333, 0.1667, 0.0006], ["Si", 0.4995, 0.4979, 0.0029], ["Si", 0.6621, 0.8285, 0.9987], ["Si", 0.4958, 0.9961, 0.9982], ["Si", 0.6664, 0.3336, 0.0015], ["Si", 0.8304, 0.6645, 0.0], ["Si", 0.8377, 0.1703, 0.9984], ["C", 0.1662, 0.667, 0.0136], ["C", 0.3319, 0.9993, 0.0132], ["C", 0.1678, 0.1663, 0.0141], ["C", 0.3335, 0.5007, 0.0139], ["C", 0.4983, 0.8324, 0.0134], ["C", 0.4998, 0.3316, 0.0152], ["C", 0.6649, 0.6655, 0.0143], ["C", 0.8318, 0.9994, 0.0121], ["C", 0.6661, 0.1651, 0.0121], ["C", 0.8332, 0.4988, 0.0139], ["C", 0.9966, 0.8331, 0.0142], ["C", 0.0007, 0.3337, 0.0138], ["Si", 0.1667, 0.6665, 0.0557], ["Si", 0.333, 0.9997, 0.0557], ["Si", 0.1667, 0.1662, 0.056], ["Si", 0.3332, 0.5006, 0.056], ["Si", 0.4995, 0.8331, 0.0555], ["Si", 0.4999, 0.3328, 0.0568], ["Si", 0.6665, 0.6671, 0.0562], ["Si", 0.8329, 0.9998, 0.0551], ["Si", 0.6667, 0.166, 0.0554], ["Si", 0.8335, 0.4997, 0.0559], ["Si", 0.9992, 0.8334, 0.056], ["Si", 0.9999, 0.3332, 0.0557], ["C", 0.1667, 0.5, 0.0699], ["C", 0.3333, 0.8333, 0.0699], ["C", 0.1667, 1.0, 0.0699], ["C", 0.3333, 0.3333, 0.0699], ["C", 0.5, 0.6667, 0.0699], ["C", 0.5, 0.1667, 0.0699], ["C", 0.6667, 0.5, 0.0699], ["C", 0.8333, 0.8333, 0.0699], ["C", 0.6667, 1.0, 0.0699], ["C", 0.8333, 0.3333, 0.0699], ["C", 0.0, 0.6667, 0.0699], ["C", 0.0, 0.1667, 0.0699], ["Si", 0.1667, 0.5, 0.112], ["Si", 0.3333, 0.8333, 0.112], ["Si", 0.1667, 1.0, 0.112], ["Si", 0.3333, 0.3333, 0.112], ["Si", 0.5, 0.6667, 0.112], ["Si", 0.5, 0.1667, 0.112], ["Si", 0.6667, 0.5, 0.112], ["Si", 0.8333, 0.8333, 0.112], ["Si", 0.6667, 1.0, 0.112], ["Si", 0.8333, 0.3333, 0.112], ["Si", 0.0, 0.6667, 0.112], ["Si", 0.0, 0.1667, 0.112], ["C", 0.1667, 0.6667, 0.1261], ["C", 0.3333, 0.0, 0.1261], ["C", 0.1667, 0.1667, 0.1261], ["C", 0.3333, 0.5, 0.1261], ["C", 0.5, 0.8333, 0.1261], ["C", 0.5, 0.3333, 0.1261], ["C", 0.6667, 0.6667, 0.1261], ["C", 0.8333, 0.0, 0.1261], ["C", 0.6667, 0.1667, 0.1261], ["C", 0.8333, 0.5, 0.1261], ["C", 0.0, 0.8333, 0.1261], ["C", 0.0, 0.3333, 0.1261], ["Si", 0.1667, 0.6667, 0.1681], ["Si", 0.3333, 0.0, 0.1681], ["Si", 0.1667, 0.1667, 0.1681], ["Si", 0.3333, 0.5, 0.1681], ["Si", 0.5, 0.8333, 0.1681], ["Si", 0.5, 0.3333, 0.1681], ["Si", 0.6667, 0.6667, 0.1681], ["Si", 0.8333, 0.0, 0.1681], ["Si", 0.6667, 0.1667, 0.1681], ["Si", 0.8333, 0.5, 0.1681], ["Si", 0.0, 0.8333, 0.1681], ["Si", 0.0, 0.3333, 0.1681], ["C", 1.0, 0.5, 0.182], ["C", 0.1667, 0.8333, 0.182], ["C", 0.0, 0.0, 0.182], ["C", 0.1667, 0.3333, 0.182], ["C", 0.3333, 0.6667, 0.182], ["C", 0.3333, 0.1667, 0.182], ["C", 0.5, 0.5, 0.182], ["C", 0.6667, 0.8333, 0.182], ["C", 0.5, 1.0, 0.182], ["C", 0.6667, 0.3333, 0.182], ["C", 0.8333, 0.6667, 0.182], ["C", 0.8333, 0.1667, 0.182], ["Si", 1.0, 0.5, 0.2241], ["Si", 0.1667, 0.8333, 0.2241], ["Si", 0.0, 0.0, 0.2241], ["Si", 0.1667, 0.3333, 0.2241], ["Si", 0.3333, 0.6667, 0.2241], ["Si", 0.3333, 0.1667, 0.2241], ["Si", 0.5, 0.5, 0.2241], ["Si", 0.6667, 0.8333, 0.2241], ["Si", 0.5, 1.0, 0.2241], ["Si", 0.6667, 0.3333, 0.2241], ["Si", 0.8333, 0.6667, 0.2241], ["Si", 0.8333, 0.1667, 0.2241], ["C", 0.1667, 0.6667, 0.2381], ["C", 0.3333, 0.0, 0.2381], ["C", 0.1667, 0.1667, 0.2381], ["C", 0.3333, 0.5, 0.2381], ["C", 0.5, 0.8333, 0.2381], ["C", 0.5, 0.3333, 0.2381], ["C", 0.6667, 0.6667, 0.2381], ["C", 0.8333, 0.0, 0.2381], ["C", 0.6667, 0.1667, 0.2381], ["C", 0.8333, 0.5, 0.2381], ["C", 0.0, 0.8333, 0.2381], ["C", 0.0, 0.3333, 0.2381], ["H", 0.1667, 0.6667, 0.2619], ["H", 0.3333, 0.0, 0.2619], ["H", 0.1667, 0.1667, 0.2619], ["H", 0.3333, 0.5, 0.2619], ["H", 0.5, 0.8333, 0.2619], ["H", 0.5, 0.3333, 0.2619], ["H", 0.6667, 0.6667, 0.2619], ["H", 0.8333, 0.0, 0.2619], ["H", 0.6667, 0.1667, 0.2619], ["H", 0.8333, 0.5, 0.2619], ["H", 0.0, 0.8333, 0.2619], ["H", 0.0, 0.3333, 0.2619], ["Y", 0.9112, 0.9693, 0.8667], ["O", 0.8338, 0.6612, 0.6459], ["O", 0.2505, 0.4377, 0.8536], ["Y", 0.7746, 0.2188, 0.8584], ["O", 0.5095, 0.3611, 0.915], ["Y", 0.5541, 0.5955, 0.7496], ["O", 0.5014, 0.4778, 0.9652], ["O", 0.1498, 0.8327, 0.9643], ["O", 0.5118, 0.3419, 0.8482], ["O", 0.9909, 0.9781, 0.6469], ["O", 0.6487, 0.3368, 0.9632], ["O", 0.5205, 0.3957, 0.7232], ["Y", 0.6914, 0.5299, 0.873], ["O", 0.4845, 0.8254, 0.9095], ["Y", 0.3447, 0.9796, 0.6706], ["O", 0.9527, 0.2456, 0.8279], ["O", 0.3857, 0.1811, 0.7655], ["O", 0.8468, 0.4568, 0.8475], ["O", 0.8747, 0.1043, 0.7764], ["O", 0.6482, 0.2639, 0.7467], ["O", 0.7107, 0.7893, 0.7787], ["Y", 0.9796, 0.7953, 0.6782], ["O", 0.686, 0.3318, 0.6449], ["O", 0.3304, 0.6654, 0.9622], ["O", 0.4289, 0.1129, 0.7122], ["O", 0.1729, 0.3301, 0.9646], ["Y", 0.3004, 0.4857, 0.8032], ["Y", 0.3753, 0.3866, 0.6788], ["Y", 0.8156, 0.4896, 0.7335], ["O", 0.3408, 0.5752, 0.7572], ["Y", 0.6394, 0.9702, 0.7957], ["O", 0.5051, 0.51, 0.6449], ["Y", 0.0472, 0.1922, 0.9305], ["O", 0.5634, 0.9318, 0.7496], ["O", 0.7085, 0.1894, 0.9042], ["Si", 0.2334, 0.7493, 0.8043], ["O", 0.1755, 0.3267, 0.647], ["Si", 0.4953, 0.7538, 0.67], ["O", 0.0133, 0.8987, 0.7677], ["Si", 0.5013, 0.3345, 0.9502], ["O", 0.1231, 0.1355, 0.8877], ["O", 0.5187, 0.0173, 0.6439], ["Si", 0.491, 0.2418, 0.7368], ["O", 0.6447, 0.8115, 0.9622], ["Y", 0.9094, 0.4169, 0.8012], ["O", 0.8628, 0.7466, 0.854], ["Y", 0.9668, 0.8191, 0.9346], ["Y", 0.8448, 0.3938, 0.93], ["O", 0.2699, 0.4352, 0.9097], ["O", 0.1408, 0.2711, 0.7872], ["O", 0.8509, 0.9705, 0.9126], ["O", 0.813, 0.3387, 0.695], ["Si", 0.9912, 0.1537, 0.8042], ["Y", 0.5585, 0.3216, 0.8022], ["O", 0.1925, 0.8155, 0.7085], ["Y", 0.2023, 0.9664, 0.7432], ["O", 0.8414, 0.1967, 0.6479], ["O", 0.9998, 0.5002, 0.9632], ["Si", 0.8297, 0.3423, 0.6595], ["Y", 0.0396, 0.6792, 0.8683], ["O", 0.2578, 0.8171, 0.7708], ["O", 0.0066, 0.3603, 0.8933], ["O", 0.8234, 0.6601, 0.9643], ["O", 0.6741, 0.1921, 0.8116], ["O", 0.0146, 0.0101, 0.9629], ["O", 0.6936, 0.9624, 0.8492], ["O", 0.222, 0.6356, 0.8825], ["Y", 0.3371, 0.3074, 0.879], ["O", 0.3372, 0.1716, 0.649], ["O", 0.0497, 0.9896, 0.7081], ["O", 0.8659, 0.1074, 0.7154], ["O", 0.3607, 0.191, 0.9633], ["O", 0.1263, 0.7878, 0.8235], ["O", 0.1361, 0.8369, 0.9033], ["Y", 0.2919, 0.8158, 0.9326], ["O", 0.3542, 0.6845, 0.6475], ["Y", 0.4758, 0.6245, 0.9323], ["O", 0.4695, 0.6388, 0.6972], ["Y", 0.3485, 0.7518, 0.7314], ["O", 0.4875, 0.9856, 0.9615], ["O", 0.1793, 0.3073, 0.707], ["Y", 0.6564, 0.0933, 0.7143], ["O", 0.3977, 0.7919, 0.8181], ["O", 0.4929, 0.48, 0.7912], ["O", 0.7858, 0.5222, 0.7844], ["Si", 0.1777, 0.4649, 0.884], ["Y", 0.4874, 0.7687, 0.8643], ["O", 0.1554, 0.832, 0.6458], ["Y", 0.0164, 0.1487, 0.6766], ["O", 0.8063, 0.6905, 0.7214], ["Y", 0.0498, 0.2966, 0.7429], ["O", 0.641, 0.8225, 0.6489], ["O", 0.9764, 0.481, 0.6465], ["O", 0.1452, 0.5712, 0.8055], ["O", 0.9705, 0.4398, 0.753], ["O", 0.8628, 0.5799, 0.9051], ["Y", 0.6749, 0.0032, 0.9324], ["O", 0.8445, 0.1799, 0.9611], ["Y", 0.8893, 0.7669, 0.8032], ["Y", 0.8602, 0.9123, 0.7396], ["O", 0.9831, 0.0144, 0.8199], ["O", 0.5527, 0.6244, 0.884], ["O", 0.4905, 0.881, 0.6911]]}, "definitions": "The barrier for holes is the channel's valence edge less the insulator's, and that for electrons is the insulator's conduction edge less the channel's. By our own rule, the glass's valence edge passes over one filled level for every 20 anions, which in oxides usually puts it 0.2 to 0.7 eV under the highest, and with nitrogen can put it further. Its conduction edge passes over up to as many empty levels that are spread over fewer than ten atoms.", "run_times": ["r²SCAN and HSE06 on the channel's crystal (8 atoms): 8 s on 16 vCPUs (Intel Xeon).", "melt, quench and vibrations of the glass with PET-MAD, 6 runs (104 atoms): 2,905 to 3,006 s each on 4 vCPUs (AMD EPYC).", "r²SCAN relaxation of the glass in the DFT code, 6 runs (104 atoms): 149 to 583 s each on 16 vCPUs (AMD EPYC, Intel Xeon).", "levels of the glass in the DFT code, once with HSE06 and twice with dielectric-dependent PBE0, 6 runs (104 atoms): 224 to 432 s each on 16 vCPUs (AMD EPYC, Intel Xeon).", "melt and quench of the insulator on the channel with PET-MAD, 10 runs (271 atoms): 618 to 1,566 s each on 16 vCPUs (AMD EPYC, Intel Xeon).", "r²SCAN relaxation of the stack in the DFT code, 10 runs (367 atoms): 210 to 615 s each on 16 vCPUs (AMD EPYC, Intel Xeon)."]}